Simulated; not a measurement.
{"formula": "Tl2Sr(SeO4)2", "space_group": "R-3m", "property": "band gap under pressure", "method": {"name": "r²SCAN, from cells of slightly less and more volume with the shape and atoms relaxed, at 0 K", "program": "dft", "known_error": "In our tests of r²SCAN on nine mostly stiff crystals without moments, the gap's dE/d ln V was on average 1.0 eV from the measured one and its dE/dP 7 meV per GPa, though a soft crystal's error per GPa can be many times that."}, "notes": ["The slopes leave out spin–orbit coupling, which can change them.", "The remaining notes are on the crystal's structure and ground state.", "The gap in r²SCAN is typically 20 to 30% too narrow, by our tests."], "values": {"gap_slope_with_pressure_meV_per_GPa": -115, "gap_slope_with_log_volume_eV": 4.19, "least_direct_gap_slope_with_log_volume_eV": 3.54, "hydrostatic_bulk_modulus_GPa": 36.5}, "structure": {"cell": {"a": 5.749, "c": 22.287}, "sites": [["Tl", "6c", 0, 0, 0.2017], ["Sr", "3a", 0, 0, 0], ["Se", "6c", 0, 0, 0.3954], ["O", "6c", 0, 0, 0.3216], ["O", "18h", 0.1566, 0.8434, 0.5802]], "relaxed_in": "r²SCAN", "starting_structure": "a calculated one from the Materials Cloud three-dimensional crystals database, as copied in the data set Massive Atomic Diversity"}, "ground_state": {"method": "r²SCAN", "program": "dft", "energy_above_hull_meV_per_atom": 0, "band_gap_eV": 4.24, "band_gap_with_spin_orbit_eV": 4.17, "magnetic_order": "none"}, "notes_on_the_results": {"notes": ["With 2% less and more volume (steps of 0.02 in ln V), and the shape and atoms relaxed, the pressure changes by +0.81 and −0.65 GPa, which is a bulk modulus of 36.5 GPa. Each 1% of volume changes a by 0.28% and c by 0.44%.", "The r²SCAN gap changes by −85 meV when squeezed and by +83 meV when stretched, so dE/d ln V is 4.19 eV and dE/dP is −114.8 meV per GPa.", "The least direct gap changes by −73 meV when squeezed and by +69 meV when stretched, so its dE/d ln V is 3.54 eV and its dE/dP is −97.0 meV per GPa."]}, "run_times": {"this_property": ["r²SCAN relaxation in a fixed cell, 7 runs (13 atoms, 196 k-points): from 8 s (3 steps) to 18 s (6 steps) on 16 vCPUs (AMD EPYC), summing to 89 s.", "r²SCAN single point with band energies, 3 runs (13 atoms, 49 k-points, bands at 27 k-points): 10 to 11 s each on 4 vCPUs (AMD EPYC), summing to 32 s.", "Together these used 26 vCPU-minutes."]}}